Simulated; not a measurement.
{"formula": "Ca2Ir3InGa4", "space_group": "P-4m2", "property": "electric field gradients and quadrupole couplings", "method": {"name": "r²SCAN", "program": "dft", "known_error": "These runs use's own PAW data, which differ from the ground state's."}, "notes": ["The gradients are for atoms at rest. Vzz is the tensor's principal value of largest size. A coupling is the size of eQVzz/h, for the isotope's tabulated quadrupole moment Q (Stone, IAEA, INDC(NDS)-0833, 2021). A site's number counts its element's sites in the structure's order.", "Spin–orbit coupling is left out, which can move the gradients at and beside Ir and In. In our tests it moved some heavy elements' by next to nothing, and Bi's in Bi₂Se₃ by over half."], "caution": "Some of these results are doubtful; see the notes after them.", "structure": {"cell": {"a": 4.131, "c": 11.108}, "sites": [["Ca", "2g", 0, 0.5, 0.2653], ["Ir", "1a", 0, 0, 0], ["Ir", "2g", 0, 0.5, 0.6287], ["In", "1b", 0.5, 0.5, 0], ["Ga", "1c", 0.5, 0.5, 0.5], ["Ga", "1d", 0, 0, 0.5], ["Ga", "2g", 0, 0.5, 0.8498]], "relaxed_in": "r²SCAN", "starting_structure": "a calculated one from the Alexandria database"}, "values": {"sites": {"Ca": {"Vzz_1e21_V_per_m2": 2.26, "asymmetry": 0.08, "isotope": "43Ca", "quadrupole_coupling_size_MHz": 2.23, "highest_NQR_line_MHz": 0.477}, "Ir1": {"Vzz_1e21_V_per_m2": -9.12, "asymmetry": 0.0, "Vzz_axis": "along c", "isotope": "191Ir", "quadrupole_coupling_size_MHz": 180, "highest_NQR_line_MHz": 90.0}, "Ir2": {"Vzz_1e21_V_per_m2": -14.5, "asymmetry": 0.11, "Vzz_axis": "along c (towards a neighbouring Ga)", "isotope": "191Ir", "quadrupole_coupling_size_MHz": 286, "highest_NQR_line_MHz": 144}, "In": {"Vzz_1e21_V_per_m2": 6.65, "asymmetry": 0.0, "isotope": "115In", "quadrupole_coupling_size_MHz": 124, "highest_NQR_line_MHz": 20.7}, "Ga1": {"Vzz_1e21_V_per_m2": -1.52, "asymmetry": 0.0, "isotope": "69Ga", "quadrupole_coupling_size_MHz": 6.27, "highest_NQR_line_MHz": 3.13}, "Ga2": {"Vzz_1e21_V_per_m2": -2.04, "asymmetry": 0.0, "isotope": "69Ga", "quadrupole_coupling_size_MHz": 8.42, "highest_NQR_line_MHz": 4.21}, "Ga3": {"Vzz_1e21_V_per_m2": -7.35, "asymmetry": 0.91, "isotope": "69Ga", "quadrupole_coupling_size_MHz": 30.4, "highest_NQR_line_MHz": 17.2}}}, "ground_state": {"method": "r²SCAN", "program": "dft", "energy_above_hull_meV_per_atom": 74, "magnetic_order": "none"}, "notes_on_the_results": {"notes": ["By Löwdin's projections in the DFT code, Ir1's d orbitals hold 8.14 electrons, and dxy + dx²−y² − (dxz + dyz)/2 − dz² is −0.10, with z along the axis of Vzz; Ir2's d orbitals hold 8.24 electrons, and dxy + dx²−y² − (dxz + dyz)/2 − dz² is +0.10, with z along the axis of Vzz. These counts move charge from anions to cations, so they compare only between sites with like neighbours, and to about 0.03 electron. A positive imbalance makes Vzz more positive, but uneven p orbitals, which aren't counted, often outweigh it.", "The gradient at Ir1 and Ir2 is less sure than the known error says.", "At Ca, In, Ga1, Ga2 and Ga3, a coarser mesh of k-points may change the gradient by up to a quarter, or by 0.04 × 10²¹ V/m² where it is small.", "Where the asymmetry is near 1, Vzz's sign and axis say little."]}, "run_times": {"this_property": ["r²SCAN single point with electric field gradients (10 atoms, 1,960 k-points): 1.8 min on 4 vCPUs (Intel Xeon).", "r²SCAN single point with electric field gradients on a coarser k-mesh as a check (10 atoms, 968 k-points): 59 s on 4 vCPUs (Intel Xeon).", "r²SCAN single point (10 atoms, 432 k-points): 23 s on 4 vCPUs (AMD EPYC).", "Together these used 13 vCPU-minutes."]}}